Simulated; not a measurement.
{"formula": "Rb2TeBr6", "space_group": "Fm-3m", "property": "an insulator's gap by GW with its levels iterated, and r²SCAN's screening held", "method": {"name": "evGW₀, starting from the crystal as relaxed in r²SCAN+rVV10", "program": "VASP 6.6.1; our DFT code", "as_run": ["evGW₀, by VASP on top of our DFT code's G₀W₀, on the structure that r²SCAN+rVV10 relaxed in our DFT code, without spin–orbit coupling or phonons. The levels in G are iterated, while the orbitals and the screening stay r²SCAN's."], "by_quantity": ["band gap, least direct gap: evGW₀"], "in_general": "The quasiparticle levels are put back into the Green's function until they reproduce themselves, while the orbitals and the screening stay r²SCAN's. That suits s and p semiconductors, and fails where r²SCAN's bands are poor. Spin–orbit coupling and phonons are left out. On nine simple solids it missed measured gaps, with phonons' effect removed, by 0.1 eV on average and 0.4 at worst. Our DFT code calculates the first step and VASP the further cycles. Our own scripts extrapolate the first step in plane waves and k-points, add the cycles' change, and interpolate onto denser bands."}, "notes": ["evGW₀, by VASP on top of our DFT code's G₀W₀, on the structure that r²SCAN+rVV10 relaxed in our DFT code, without spin–orbit coupling or phonons. The levels in G are iterated, while the orbitals and the screening stay r²SCAN's."], "structure": {"cell": {"a": 10.701}, "sites": [["Rb", "8c", 0.25, 0.25, 0.25], ["Te", "4a", 0, 0, 0], ["Br", "24e", 0.2528, 0, 0]], "relaxed_in": "r²SCAN+rVV10", "starting_structure": "a calculated one from the Materials Project"}, "values": {"band_gap_by_evGW₀_in_eV": 3.45, "least_direct_gap_by_evGW₀_in_eV": 3.83}, "notes_on_the_results": {"notes": ["Band gap by evGW₀: 3.45 eV, indirect, from W to L. The least direct gap is 3.83 eV, at L.", "Between the two edge states r²SCAN gives a gap of 2.03 eV, one step of GW from it gives 3.29 and evGW₀ gives 3.45.", "One step keeps only the share Z of the correction, 0.78 at the top and 0.79 at the bottom, and iterating the levels restores part of the rest.", "Convergence: the first step is our DFT code's, extrapolated in its k-mesh and basis, with a remainder that is fitted to higher cutoffs in small cells. What the cycles add to it is VASP's, on 8 k-points with the screening cut off at 100 eV. The numerical error is about ±0.09 eV, its largest part from the first step's extrapolations.", "Spin–orbit coupling narrows r²SCAN's gap by 0.08 eV, which isn't included."], "on_the_method": {"caveats": ["The numerical error is about ±0.09 eV, its largest part from the first step's extrapolations."], "uncertainty_of_the_calculation": {"band gap": "0.09 eV"}}}, "run_times": {"this_calculation": ["Our DFT code, G₀W₀@r²SCAN quasiparticle energies with their ground state, 5 runs (9 atoms): from 11 s (1 k-point, 734 bands, 100 eV screening cutoff) to 27 s (1 k-point, 1,542 bands, 165 eV screening cutoff) on 4 vCPUs (Intel Xeon), summing to 96 s.", "Our DFT code, G₀W₀@r²SCAN quasiparticle energies with their ground state (9 atoms, 1 k-point, 2,984 bands, 260 eV screening cutoff): 2.3 min on 16 vCPUs (Intel Xeon).", "Our DFT code, r²SCAN+rVV10 single point with band energies (9 atoms, 3×3×3 k-mesh, bands at 1 k-point): 5 s on 4 vCPUs (Intel Xeon).", "Our DFT code, r²SCAN single point, 2 runs (9 atoms): 5 s (5×5×5 k-mesh) and 7 s (3×3×3 k-mesh) on 4 vCPUs (Intel Xeon).", "Our DFT code, r²SCAN single point with band energies, 2 runs (9 atoms, 3×3×3 k-mesh): 6 s (bands at 22 k-points) and 10 s (bands at 13 k-points) on 4 vCPUs (Intel Xeon).", "Our DFT code, r²SCAN+SOC single point with band energies (9 atoms, 3×3×3 k-mesh, with a search for the band edges over many further k-points): 5 s on 16 vCPUs (AMD EPYC)."]}}